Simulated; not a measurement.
{"formula": "Cu2ZnSiSe2S2", "space_group": "C2", "property": "self-trapping of a carrier as a small polaron", "of": {"carrier": "electron"}, "method": {"name": "r²SCAN supercell at one k-point, searched from several distortions in PBEsol, with the carrier's self-interaction avoided by taking its energy from an orbital of the distorted, neutral cell and its forces from a run with a twentieth of it, and corrected for the cell's size", "program": "VASP 6.6.1, with our DFT code for the permittivities, and pydefect 0.10.1 for the correction", "known_error": "In 34 cases in oxides and halides, of which only three were free holes, it agreed with measurement on whether a carrier traps itself."}, "notes": ["A starting distortion around a single atom was calculated for Si, and for no other element.", "Only a few of the crystal's bonds and sites were distorted, so a trap elsewhere isn't ruled out.", "The remaining notes are on the crystal's structure and ground state.", "r²SCAN puts Cu's and Ag's filled d levels too high, so such a compound's gap is typically 0.6 to 1.1 eV too narrow, and can close."], "values": {"trapping_energy_eV": 0.0}, "structure": {"cell": {"a": 12.006, "b": 5.363, "c": 5.373, "beta": 116.04}, "sites": [["Cu", "4c", 0.2502, 0, 0.2811], ["Zn", "2a", 0, 0.4911, 0], ["Si", "2b", 0, 0.0148, 0.5], ["Se", "4c", 0.1277, 0.7682, 0.8631], ["S", "4c", 0.1204, 0.2381, 0.3859]], "relaxed_in": "r²SCAN", "starting_structure": "a calculated one from the Open Quantum Materials Database"}, "ground_state": {"method": "r²SCAN", "program": "our DFT code", "energy_above_hull_meV_per_atom": 10, "magnetic_order": "none"}, "notes_on_the_results": {"notes": ["The supercell has 48 atoms, and its images lie 10.1 Å apart. In that cell, at one mean-value k-point, away from Γ, VASP relaxed one starting distortion with PBEsol, and then with r²SCAN the lowest that stayed localised. In r²SCAN, at that k-point, the undistorted cell's lowest empty orbital is 28% on S, 25% on Se, 22% on Zn, 16% on Si and 10% on Cu, counting only what lies within spheres about the atoms, which would miss much of it if it is s-like.", "No self-trapped electron was found. Held on and around one Si (one with 2 S and 2 Se neighbours), it costs 0.69 eV more than a free electron at the conduction-band bottom, and is on the verge of spreading out. So the trapping energy is given as 0. A large polaron, wider than the cell, isn't ruled out."]}, "run_times": {"this_property": ["Our DFT code, r²SCAN single point (8 atoms, 60 k-points): 18 s on 4 vCPUs (AMD EPYC 7R13).", "Our DFT code, r²SCAN DFPT Γ-point phonons, permittivity and Born charges with their ground state (8 atoms, 128 k-points, further k-points of its own for the field's response): 6 s on one H100 GPU.", "pydefect, finite-size charge corrections, 2 runs: 2 s each on 4 vCPUs (Intel Xeon)."]}}